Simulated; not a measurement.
{"formula": "Ti2AsN", "space_group": "R3m", "property": "optical response and colour of a metal", "method": {"name": "r²SCAN", "program": "dft", "known_error": "In our tests on 21 metals, its reflectance near 633 nm missed the measured one by 4 percentage points in the median, but by 19 to 28 in copper, TiN and AuAl₂, and in an earlier test by 38 in VN."}, "notes": ["The spectrum is that of independent particles, without local fields or spin–orbit coupling. The free electrons' damping isn't calculated, but taken as 0.1 eV. The transitions between bands are smeared by 0.1 eV, and their lifetimes, which would smooth peaks and dips, are left out.", "A reflectance is a flat surface's at normal incidence, and the colour is that of its mirror reflection in daylight. They and ε are means over polarisations. The film is free-standing and has that mean ε, and the sunlight is AM1.5G. The sphere is far smaller than the wavelength, and a value for a range is a mean over photon energy.", "The lowest plasmon is taken as the first energy at which ε₁ rises through zero with an ε₂ under 2, or under 5 if that zero is sharp. The strongest peak of energy loss can lie far higher. Over 8 eV ε₁ often grazes zero, so the plasmon can be many eV wide, and another zero could have counted. Its energy hasn't been tested against measurement."], "values": {"unscreened_plasma_energy_of_free_electrons_eV": 2.39, "least_unscreened_plasma_energy_over_polarisations_eV": 2.19, "polarisation_of_plasmon_and_onset": "across c", "lowest_plasmon_eV": 16.86, "interband_onset_eV": null, "reflectance_percent": {"450 nm": 49, "550 nm": 50, "633 nm": 53, "650 nm": 53}, "permittivity_at_633_nm": {"ε1": 2.8, "ε2": 21}, "interband_ε2": {"0.5 eV": 70, "0.75 eV": 53, "1 eV": 40, "1.25 eV": 30, "1.5 eV": 26, "2 eV": 21, "3 eV": 15, "5 eV": 8.3}, "colour_CIELAB": {"L*": 76, "a*": 1, "b*": 2, "C*": 2}, "sunlight_absorbed_by_an_opaque_piece_percent": 45, "daylight_through_a_10_nm_film_percent": 23, "width_of_hyperbolic_range_eV": 0.0, "absorption_of_a_small_sphere_in_water_um2_per_um3": {"400 to 700 nm": 14, "700 to 1350 nm": 4.8}, "mean_interband_ε2_from_800_to_2500_nm": 42}, "structure": {"cell": {"a": 3.175, "c": 17.625}, "sites": [["Ti", "3a", 0, 0, 0], ["Ti", "3a", 0, 0, 0.2083], ["As", "3a", 0, 0, 0.438], ["N", "3a", 0, 0, 0.6081]], "relaxed_in": "r²SCAN", "starting_structure": "a calculated one from the Alexandria database"}, "ground_state": {"method": "r²SCAN", "program": "dft", "energy_above_hull_meV_per_atom": 107, "magnetic_order": "none"}, "notes_on_the_results": {"notes": ["The free electrons' plasma energy is 2.39 eV (2.5 across c and 2.2 along c). The plasmon is given for light polarised across c, where the crystal conducts best. That polarisation's ε₁ first rises through zero at 0.25 eV, but with an ε₂ of 54 that is too damped to count as a plasmon. The lowest zero that is sharp, or has little loss, is the plasmon at 16.86 eV.", "Up to 8 eV, the mean ε₂ of the transitions between bands has local peaks of 69 at 0.5 eV and 11 at 5.8 eV. For light polarised across c, the ε₂ of the transitions between bands is already over 1 at 0.3 eV, the lowest energy that is looked at, so no onset is given. A clear window, in which it stays under 1 just above the plasmon, is looked for only where the plasmon lies under 5 eV.", "At 633 nm, depending on the polarisation, it reflects 52% across c and 54% along c, a contrast of 2 points.", "The absorption of a small sphere of it in water has no strong, clear peak between 0.5 and 5 eV, but rises to 57 μm² per μm³ by 5 eV. The sphere's plasmon needs ε₁ near −3.5 and a small ε₂.", "From 2.59 eV to 3.46 eV, ε₁ is negative for one polarisation and positive for another, and that is the widest of several such stretches. But to count as hyperbolic it has to be larger in size than ε₂ in both, and no such range is 0.05 eV wide. Within that stretch it comes nearest at 3.08 eV, where ε is 2.6 + 14i across c and −1.9 + 14i along c."]}, "run_times": {"this_property": ["r²SCAN single point with independent-particle optics (4 atoms, 1,323 k-points, 50 bands, k·p interpolation between the k-points): 48 s on 4 vCPUs (Intel Xeon)."]}}